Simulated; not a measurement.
{"formula": "Ga2CrSbO8", "space_group": "Cmmm", "property": "altermagnetism and spin splitting", "method": {"name": "r²SCAN+U (U = 1 eV on Cr)", "program": "dft", "known_error": "Its classing of a given order agreed with a second analysis for all 137 antiferromagnets in our tests, so it is as sure as the calculated order and structure."}, "notes": ["The values leave out spin–orbit coupling.", "The remaining notes are on the crystal's structure and ground state.", "r²SCAN+U can choose the wrong magnetic order, or give one to a crystal that really has none."], "values": {"is_altermagnet": false, "largest_spin_moment_within_a_sphere_μB": 1.12}, "structure": {"cell": {"a": 6.294, "b": 6.465, "c": 5.997}, "sites": [["Ga", "4k", 0, 0, 0.2461], ["Cr", "2b", 0.5, 0, 0], ["Sb", "2c", 0.5, 0, 0.5], ["O", "4g", 0.2104, 0, 0], ["O", "4h", 0.1927, 0, 0.5], ["O", "8n", 0, 0.3068, 0.2389]], "relaxed_in": "r²SCAN+U (U = 1 eV on Cr)", "starting_structure": "a calculated one from the Alexandria database"}, "ground_state": {"method": "r²SCAN+U", "program": "dft", "energy_above_hull_meV_per_atom": 70, "magnetic_order": "antiferromagnetic"}, "notes_on_the_results": {"notes": ["In the calculated order, spins are parallel out to 4.51 Å, and opposed in all of the Cr–Cr pairs at 6.00 Å and in none at 6.29 Å. The real crystal's pattern can be another.", "It isn't an altermagnet, since a translation takes one spin's atoms to the other's, which makes the two spins' bands the same at every k-point. None of the orders that were searched is one.", "The remaining notes are on the crystal's structure and ground state.", "In our tests on oxides of tetravalent or pentavalent Cr, so narrow a gap in r²SCAN with a U was typically a quarter of HSE06's. So it may be several times too narrow, though the only one that we could set against measurement was too wide."]}}